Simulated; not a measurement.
{"formula": "Ta3B4", "space_group": "Immm", "property": "vacancy", "of": {"defect": "B vacancy", "site": ["B", "4i", 0, 0, 0.4358], "charge": 0}, "method": {"name": "r²SCAN supercell, relaxed in a fixed cell", "program": "dft", "known_error": "In 25 pure metals the vacancy's energy was 0.3 eV from the measured one on average and up to 1.1 eV off; no alloy or metallic compound was checked, and of magnetic compounds only two oxides, whose O vacancies were 0.3 and 0.9 eV too high."}, "notes": ["It is in a supercell of 63 atoms that repeats every 9.4 Å.", "In the compound the chemical potential of B is at most its element's, and wherever it is lower, the vacancy costs less by as much.", "An element's sites are numbered in the order in which the structure lists them.", "The values leave out spin–orbit coupling."], "structure": {"cell": {"a": 3.134, "b": 3.285, "c": 14.01}, "sites": [["Ta", "2a", 0, 0, 0], ["Ta", "4j", 0.5, 0, 0.1852], ["B", "4i", 0, 0, 0.4358], ["B", "4j", 0.5, 0, 0.3666]], "relaxed_in": "r²SCAN", "starting_structure": "a calculated one from the Materials Project"}, "values": {"formation_energy_with_its_atom_put_in_its_element_eV": 0.87, "the_same_with_no_atom_moved_eV": 0.93, "element_as": "α-rhombohedral B (space group R-3m)", "change_of_net_moment_muB": 0.0}, "ground_state": {"method": "r²SCAN", "program": "dft", "energy_above_hull_meV_per_atom": 0, "magnetic_order": "none"}, "notes_on_the_results": {"notes": ["Of the sites that DFT relaxed, the cheapest is B1.", "Relaxing moves the nearest atoms: 3 B by 0.01 Å outwards on average.", "A learned potential (PET-OMat) gave DFT its first guesses, and found no other low minimum by pushing the atoms around this vacancy. Also relaxed: B2, 0.65 eV higher (its largest move is Ta's 0.04 Å). That comparison is only on the relaxation's coarser k-points."]}, "run_times": {"this_property": ["The learned potential PET-OMat, relaxations of a supercell with a vacancy (62 atoms, 2 defect positions): 34 s on 16 vCPUs (AMD EPYC).", "r²SCAN relaxation in a fixed cell, 3 runs (3×3×3 k-mesh): from 27 s (63 atoms, 4 steps) to 31 s (62 atoms, 5 steps) on 16 vCPUs (AMD EPYC), summing to 87 s.", "r²SCAN single point, 7 runs (62 atoms): from 24 s (3×3×3 k-mesh) to 93 s (6×6×6 k-mesh) on 16 vCPUs (AMD EPYC), summing to 5.2 min.", "r²SCAN single point, 2 runs (7 atoms): 5 s (243 k-points) and 13 s (1,944 k-points) on 4 vCPUs (AMD EPYC).", "Together these used 1.9 vCPU-hours.", "Its runs, timed or not, include those on the perfect crystal, but not any shared ones behind its element's energy."]}}